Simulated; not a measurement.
{"film": "amorphous InGaZnO₄ of low density (5.53 g/cm³)", "defect": "one or two trapped holes", "series": "Trapped holes in amorphous InGaZnO₄ of low density (5.53 g/cm³), from site to site", "method": "Plane-wave PAW DFT in our DFT code, at the one k-point (¼, ¼, ¼) and at the film's own fixed lattice. r²SCAN found the structures, with the middle of a smooth cutoff at 330 eV in the searches and then at 540 eV. HSE06, DD-PBE0 and HISS are single points at those structures, at 510 eV. DD-PBE0 has 1/ε∞ = 0.292 of exact exchange, by the film's calculated ε∞, and HISS is a double range-separated hybrid. An even number of electrons was relaxed without spin, and then tested for a lower magnetic state in r²SCAN, but not in the hybrids. \"HSE06, relaxed\" is no single point, but has each structure converged again in HSE06. At each charge DFT relaxed starting structures about the site. Where a first round of those gave a form of the wanted sort, with an even number of electrons, a learned potential proposed more. The lowest form of that sort was taken, which needn't be the lowest in the cell. Where hops were searched, it then settled, step by step, into any lower minimum that it reaches with its charge kept, either over less than 0.2 eV or, if that minimum is no hop away, by a way no higher than its lowest hop. The film wasn't annealed about it. No atom comes or goes, and charge 0 is the perfect film. At +2 two O are bonded, as a peroxide. The first starts lay within about 3.5 Å of the chosen O, and were followed wherever they relaxed to. At +1 one hole is trapped, within 4.2 Å of the chosen O, and may lie on other atoms. A single hole counts as trapped if two atoms have at least 0.45 of its spin in r²SCAN, by Hirshfeld's moments. r²SCAN tends to spread a hole, and to distort the film too little about it. It may find none where a hybrid would, and the hybrids' single points may bind one too weakly. That, or a missed form, would make the correlation energy U too low. So a hole was also relaxed in HSE06 directly, with the metals pushed back from one O near the defect, and the spin set there. It began from r²SCAN's lowest minimum, or from the form with no hole, and r²SCAN's starts may include its result. In \"HSE06, relaxed\", levels and comparisons between sites take the lower of the two forms, unless that hole went over 4.2 Å away. Where it's over 0.1 eV the lower, those comparisons leave out the other methods' values that involve this charge, as a film's means always do. They leave out those values in every method where HSE06's hole didn't stay at the defect, and r²SCAN's lies over 0.2 eV above one that spread or went elsewhere. A formation energy has the Fermi level at the same method's conduction edge and has Kumagai and Oba's correction for a charge's images. A level (q/q′) is the Fermi level at which those charges' lowest forms tie. Unless they say otherwise, levels are counted from the same method's conduction edge in the perfect cell, with its atoms at rest, so a positive one is in the band. The valence edge is that cell's highest filled level, and a level under it means that the holes would rather be in the band. Two charges' forms may lie at different places, and what is calculated from both then includes the energy of that move. The edges are from a 2×2×2 mesh through Γ. Electrons that spread over more than a quarter of the atoms are the band's, and give no value. Atoms' charges and spins, lengths and harmonic wavenumbers are r²SCAN's, the last with all but the defect's own atoms held. A free energy adds the ideal gases, those atoms' modes and an O₂'s spin states, less the chosen O's three modes for each O of the film that those atoms include or replace, and no other change in the film's vibrations or edges. To see whether the glass itself had relaxed, each of r²SCAN's forms was undone and relaxed, which can miss a gain. A form one hop away wasn't, and may include one. It's the end of a hop that was recorded, and others may end lower. In, Ga and Zn count as bonded to O, F or N within 2.65, 2.35 and 2.5 Å, and to Cl within 0.35 more. Two anions are bonded within 2.1 Å, or 2.3 with Cl. A metal's count of O leaves out an added O₂. Its bond to O is broken or made if it passes that length by 0.15 Å on both sides. Coordinates are in Å from the middle of the defect's anions, or from the O that has most of a lone hole, as are a form's distances to the chosen site and to other forms. The film's change leaves out any atom that is added or taken out, with its bonds.", "film's_making": "The film is modelled by 8 cubic, periodic and stoichiometric cells of 168 atoms, with no surface and no hydrogen of their own. A learned potential cooled each from a melt, at 10 K/ps from 1,900 to 700 K, in a swollen box that it then released, which left it less dense, with wider voids. r²SCAN relaxed the cells to zero pressure, though a cube keeps a shear stress of about 1 GPa, and aged them: it put a vacancy (neutral, and +2) or a proton at each O, or a hydride beside each metal atom, relaxed, undid that and relaxed again, and kept any form that was over 0.04 eV lower with no O–O or metal–metal bond. A wider search can still find lower ones. A sputtered or ALD film isn't made so, and its structure may differ.", "known_errors": "At 30 sites of ten such defects in three compositions, r²SCAN's search was repeated with up to twice the starts and other random shakes. Of their 55 forms, 51 kept their energy within 0.05 eV. The other four differed by 0.3 to 0.5 eV (20 to 35% of r²SCAN's mean gap), two each way, so a search can miss a lower form. In cells four times as large, relaxed again in r²SCAN at the lower cutoff and with no new search, 55 formation energies moved by 0.13 eV, and 39 levels by 0.12 (root mean squares; both about 9% of that gap). Those of charged added O, of two holes and of two trapped electrons moved by up to 0.5. One lone hole spread further there. At the same structures, 16 r²SCAN levels differed in VASP by 0.04 eV, and 47 formation energies by 0.08 (root mean squares; 3 and 6% of that gap). From each method's conduction edge, 27 two-electron levels of added O, and of N, F or Cl in an O's place, lay on average 0.60 eV higher in r²SCAN than in the RPA with G₀W₀'s edge, and 0.42 higher in HSE06 (20 and 14% of G₀W₀'s gap). DD-PBE0's and HISS's differed from the RPA's by 2 and 4% of it (root mean squares).", "lab_check": "No energy or level of this defect in an amorphous film was compared with a measurement, so those and their trends with composition are unchecked. We found no sound measured energy of a peroxide of In, Ga or Zn. In crystals, the enthalpies of making Li₂O₂, SrO₂ and BaO₂ from their metals' oxides and O₂ were compared with measured ones, at 298 K and with r²SCAN's harmonic modes. HSE06's were too high by 0.29 eV for each added O (a root mean square; 49% of their size), which misses our bar of 0.2 eV, DD-PBE0's by 49%, HISS's by 41% and r²SCAN's by 27%. HSE06's changes between metals were off by 17% of the measured changes, within our bar of 50%. In crystalline β-Ga₂O₃ a spin resonance is put down to a hole that traps itself on one O, though that is disputed. r²SCAN's search found none there, which is a miss. HSE06's direct relaxation was added after that, and so doesn't count, but traps one, with its level 0.14 eV (3% of the gap) over the valence edge. HSE06's gap of amorphous InGaZnO₄ is 21% under measured ones, and DD-PBE0's and HISS's are 8 to 9% over.", "cell": {"atoms": "In24 Ga24 Zn24 O96", "side_Å": 13.09, "film's_density_g/cm³": 5.53}, "site": "cell 5, site 139, an O that was chosen for having the largest share of its cell's highest filled level in r²SCAN, though its defect then led to a lower form of the cell", "that_O_in_the_perfect_film": {"its_metals_(and_how_many_O_each_has)": "Ga at 1.95 Å (4 O), Zn at 1.97 Å (4 O), Zn at 2.04 Å (4 O), Zn at 2.08 Å (4 O)", "Bader_charge_e": -1.31, "electron's_potential_energy_over_the_mean_at_O_eV": -0.07, "atoms_within_3.5_Å_of_it_xyz": "O 0.00 0.00 0.00; Ga 0.40 -1.76 0.74; Zn -0.66 0.39 -1.82; Zn -1.06 0.97 1.44; Zn 1.79 0.70 0.78; O 2.10 -1.17 1.31; O -1.40 -2.20 1.22; O -0.48 -0.17 2.93; O -2.88 0.71 0.72; In -2.92 -1.16 -0.02; O -0.37 -1.47 -2.77; O 1.17 2.01 2.14; O 0.86 -3.05 -0.58; O 2.76 1.63 -0.52; O -2.55 -0.21 -2.03; O -0.07 2.11 -2.54"}, "cell's_gap_eV": {"r²SCAN": 1.27, "HSE06": 2.39, "DD-PBE0": 3.49, "HISS": 3.27, "HSE06, relaxed": 2.48}, "calculated_static_permittivity_in_the_correction": 11.0, "charges": [{"charge": "+2", "starting_structures": "49, of which 3 shared their charge with a band, or had no bond to hold it", "it_is": "a peroxide ion", "bonds": ["O–O at 1.489 Å"], "its_anions": [{"atom": "O", "its_metals_(and_how_many_O_each_has)": "Zn at 1.94 Å (4 O), Ga at 1.94 Å (4 O)", "Bader_charge_e": -0.72}, {"atom": "O", "its_metals_(and_how_many_O_each_has)": "Ga at 1.87 Å (4 O)", "Bader_charge_e": -0.66}], "from_the_chosen_site_Å": 3.24, "film's_change": {"furthest_move": "O by 2.00 Å", "move_over_0.5_Å": "7 O, 2 Zn and 1 Ga", "bonds_broken": "2 In–O, 2 Ga–O and 3 Zn–O", "bonds_made": "1 Ga–O and 3 Zn–O"}, "atoms_within_3.5_Å_xyz": "O -0.27 -0.52 -0.46; O 0.27 0.52 0.46; Zn -0.64 -1.89 0.85; Ga 0.87 -0.70 -2.02; Ga -0.05 2.31 0.03; O 2.50 -0.28 -1.25; O 0.05 0.73 -2.85; O -1.61 2.67 -0.88; O 0.01 -1.90 2.65; O 1.39 2.77 -1.08; In -1.93 1.25 -2.57; O 2.75 -0.16 2.14; O -2.59 -2.24 0.66", "its_own_atoms'_wavenumbers_cm⁻¹": [875, 567, 488, 311, 234, 165], "formation_energy_eV": {"r²SCAN": 2.16, "HSE06": 2.61, "DD-PBE0": 3.56, "HISS": 3.51, "HSE06, relaxed": 2.68}, "of_which_the_images'_correction_in_r²SCAN_eV": 0.39}, {"charge": "+1", "starting_structures": "12, of which 6 trapped their charge on other atoms, 4 spread the hole over many atoms and 1 shared their charge with a band, or had no bond to hold it", "atoms_with_at_least_0.1_of_the_hole's_spin": [{"atom": "O", "its_metals_(and_how_many_O_each_has)": "Ga at 1.83 Å (4 O), Zn at 2.02 Å (5 O)", "Bader_charge_e": -0.95, "spin": 0.58}, {"atom": "O", "its_metals_(and_how_many_O_each_has)": "Ga at 1.85 Å (4 O), Zn at 1.98 Å (5 O), In at 2.45 Å (6 O)", "Bader_charge_e": -1.08, "spin": 0.37, "from_the_first_Å": 2.35}], "from_the_chosen_site_Å": 3.02, "film's_change": {"furthest_move": "O by 1.33 Å", "move_over_0.5_Å": "6 O, 2 Zn and 1 Ga", "bonds_broken": "1 In–O, 2 Ga–O and 2 Zn–O", "bonds_made": "1 Ga–O and 3 Zn–O"}, "atoms_within_3.5_Å_xyz": "O 0.00 0.00 0.00; Ga -0.10 1.74 -0.56; Zn -0.66 -1.91 0.02; O -0.83 -1.23 -1.83; O 0.33 2.81 0.88; O -0.04 -2.32 1.89; O -1.63 2.11 -1.54; O 1.34 2.23 -1.70; O 2.72 -0.62 1.38; Ga 0.75 -1.21 -2.80; O 2.36 -0.80 -1.93", "formation_energy_eV": {"r²SCAN": 1.65, "HSE06": 2.13, "DD-PBE0": 2.64, "HISS": 2.73, "HSE06, relaxed": 2.17}, "of_which_the_images'_correction_in_r²SCAN_eV": 0.06, "the_hole_as_it_relaxed_in_HSE06_directly,_with_that_method's_lengths_and_spins": {"atoms_with_at_least_0.1_of_the_hole's_spin": [{"atom": "O", "its_metals_(and_how_many_O_each_has)": "Zn at 2.09 Å (5 O), Zn at 2.09 Å (5 O), In at 2.12 Å (5 O)", "spin": 0.66}, {"atom": "O", "its_metals_(and_how_many_O_each_has)": "Zn at 1.99 Å (5 O), Zn at 2.04 Å (4 O), Zn at 2.06 Å (5 O), In at 2.18 Å (6 O)", "spin": 0.16, "from_the_first_Å": 2.47}], "from_the_chosen_site_Å": 2.95, "from_the_other_charges'_forms_Å": {"+2": 4.5}, "film's_change": {"furthest_move": "Zn by 0.22 Å"}, "formation_energy_eV": {"HSE06, relaxed": 2.26}}}], "between_the_charges'_forms_in_r²SCAN_Å": {"+2 and +1": 0.9}, "levels_from_the_conduction_edge_eV": {"(+2/0)": {"r²SCAN": -1.08, "HSE06": -1.3, "DD-PBE0": -1.78, "HISS": -1.75, "HSE06, relaxed": -1.34}, "(+2/+1)": {"r²SCAN": -0.51, "HSE06": -0.48, "DD-PBE0": -0.92, "HISS": -0.78, "HSE06, relaxed": -0.51}, "(+1/0)": {"r²SCAN": -1.65, "HSE06": -2.13, "DD-PBE0": -2.64, "HISS": -2.73, "HSE06, relaxed": -2.17}}, "those_levels_over_the_valence_edge_eV": {"(+2/0)": {"r²SCAN": 0.19, "HSE06": 1.09, "DD-PBE0": 1.71, "HISS": 1.51, "HSE06, relaxed": 1.14}, "(+2/+1)": {"r²SCAN": 0.76, "HSE06": 1.91, "DD-PBE0": 2.57, "HISS": 2.49, "HSE06, relaxed": 1.97}, "(+1/0)": {"r²SCAN": -0.38, "HSE06": 0.26, "DD-PBE0": 0.85, "HISS": 0.54, "HSE06, relaxed": 0.32}}, "correlation_energy_U,_the_second_electron's_level_less_the_first's_eV": {"r²SCAN": -1.14, "HSE06": -1.65, "DD-PBE0": -1.73, "HISS": -1.95, "HSE06, relaxed": -1.65}, "notes": ["Adding this defect and undoing it lowered the cell by 0.95 eV in r²SCAN, so the search began again from the lower cell, in which the chosen O may have moved, and all values are counted from that.", "At charge +2, a lower form was kept from the search before that. Its film's change may include the difference between the two cells.", "At charge +1, the film doesn't go back once the defect is undone, but in r²SCAN stays 0.28 eV over where it began.", "At charge +1, r²SCAN's search also reached a form that is 0.39 eV lower, but isn't counted, as it traps its charge on other atoms.", "At charge +1, r²SCAN's search also reached a form that is 0.35 eV lower, but isn't counted, as it spreads its hole over many atoms.", "In r²SCAN the level (+1/0) is under the valence edge, so that charge's holes would rather be in the band."], "note_on_the_runs": "A run of rough relaxations has up to four, with the time of all and the steps of the longest.", "run_times": ["rough r²SCAN relaxations of a search, in our DFT code, 101 runs (168 atoms): 76 to 3,392 s each on 4 vCPUs (AMD EPYC, Intel Xeon).", "relaxations with a learned potential, and not DFT, 4 runs (168 atoms): 7 to 8 s each on one shared H100.", "r²SCAN relaxation and single point, in our DFT code, 7 runs (168 atoms): 159 to 655 s each on 8 vCPUs (AMD EPYC, Intel Xeon).", "single points in HSE06, DD-PBE0, HISS, with the search for lower states, in our DFT code, 3 runs (168 atoms): 40 to 175 s each on one H100.", "HSE06 relaxation and single point, in our DFT code, 4 runs (168 atoms): 23 to 80 s each on one H100.", "r²SCAN force constants by finite differences, in our DFT code, 2 runs (168 atoms): 260 to 834 s each on 8 vCPUs (AMD EPYC, Intel Xeon).", "rough r²SCAN relaxations of a search, in our DFT code (168 atoms): 53 s on 8 vCPUs (AMD EPYC).", "single points in r²SCAN, HSE06, DD-PBE0, HISS, with the search for lower states, in our DFT code (168 atoms): 162 s on one H100.", "single points in HSE06, with the search for lower states, in our DFT code (168 atoms): 49 s on one H100."]}